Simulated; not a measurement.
{"formula": "MgSe", "space_group": "P6_3mc", "property": "point defect", "of": {"defect": "V on Mg's site"}, "method": {"name": "r²SCAN+rVV10 supercell at one k-point, searched from several starting structures in PBEsol, corrected for its size, and set against HSE06's band edges", "program": "VASP 6.6.1, with our DFT code for the band edges and the permittivity, and pydefect 0.10.1 for the correction", "known_error": "Twenty-nine levels of Ti to Cu, nearly all in tetrahedral semiconductors, were 0.2 eV from measured ones on average, but both in gaps of over 3.5 eV were 0.8 too high; formation energies were 0.5 eV off for Schottky and Frenkel pairs, nearly all in halides, and a like calculation of neutral oxygen vacancies was 0.8 eV off."}, "notes": ["Charges from +3 to −3 were calculated, in a supercell of 48 atoms whose images lie 10.8 Å apart. There, at one mean-value k-point, away from Γ, VASP relaxed 34 defect structures with PBEsol, and then, with r²SCAN+rVV10, the best at each charge that the defect held. A relaxation stops, often at its first step in the second functional, once it is predicted to gain under 4 meV more in the first or 8 meV in the second, and that gain is counted. One that runs out of steps may have up to 50 meV left. The size correction (after Kumagai and Oba) uses a static permittivity of 6.5 to 7.0 by axis.", "The remaining notes are on the crystal's structure and ground state.", "A real form can lie above another if it is made at high pressure or temperature. DFT can also misrank two forms, as r²SCAN puts rutile above anatase, and hcp Co above bcc.", "The gap in r²SCAN+rVV10 is typically 20 to 30% too narrow, by our tests."], "caution": "Some of these results are doubtful; see the notes after them.", "values": {"host_band_gap_eV": 3.69, "stable_charges": [2, 1, 0], "transition_levels": [{"charges": "+2/+1", "above_valence_band_eV": 0.05, "below_conduction_band_eV": 3.63}, {"charges": "+1/0", "above_valence_band_eV": 1.98, "below_conduction_band_eV": 1.7}], "formation_energy_with_fermi_level_at_valence_band_top_eV": {"+3": -0.27, "+2": -0.71, "+1": -0.66, "0": 1.32, "-1": 5.21}, "formation_energy_with_fermi_level_in_mid_gap_eV": 1.18, "growth_for_these_energies": {"favours_the_defect": "most", "chemical_potentials_from_elements_at_0_K_eV": {"V": 0.0, "Mg": -0.78}, "in_equilibrium_with": ["solid VSe from the Materials Project"]}, "unpaired_electrons": {"+2": 1, "+1": 2, "0": 3}, "capture_of_a_carrier": {"charge_before": 0, "captures": "hole", "zero_phonon_line_eV": 1.98, "relaxation_energy_eV": 0.51, "mean_phonon_energy_meV": 27, "huang_rhys_factor": 18.8, "classical_barrier_to_nonradiative_capture_eV": 1.05, "emission_peak_if_radiative_eV": 1.47, "emission_width_at_300_K_eV": 0.4}}, "structure": {"cell": {"a": 4.208, "c": 6.791}, "sites": [["Mg", "2b", "1/3", "2/3", 0], ["Se", "2b", "1/3", "2/3", 0.3787]], "relaxed_in": "r²SCAN+rVV10", "starting_structure": "a calculated one from the Materials Project"}, "ground_state": {"method": "r²SCAN+rVV10", "program": "our DFT code", "energy_above_hull_meV_per_atom": 19, "magnetic_order": "none"}, "notes_on_the_results": {"notes": ["Aligned by the mean electrostatic potential, HSE06's valence-band top lies 0.33 eV below r²SCAN+rVV10's, and its conduction-band bottom 0.03 eV above r²SCAN+rVV10's, whose gap is 3.32 eV with the supercell's settings. Unless it is said below, a deep level stays put while those edges move, so its depth changes by that edge's shift.", "No negative state was found to be stable in the gap (though the crossing (0/−1) lies only 0.20 eV inside the conduction band).", "At a charge of +2, with one unpaired electron and 84% of the atoms' spin on one V, it has 4 Se at 2.39 Å, where Mg had 4 Se at 2.57 Å. At a charge of +1, with two unpaired electrons and 93% of the atoms' spin on one V, it has 4 Se at 2.47 Å, where Mg had 4 Se at 2.57 Å. At a charge of 0, with three unpaired electrons and 97% of the atoms' spin on one V, it has 4 Se at 2.58 Å, where Mg had 4 Se at 2.57 Å.", "At a charge of 0 the defect can capture a hole from the valence-band top, which frees 1.98 eV. The atoms then move, by 2.9 amu^½ Å in mass-weighted distance, and give 0.51 eV to phonons, so the emission peaks at 1.47 eV. Of that relaxation, 0.15 eV is the correction for the cell's size, mostly for the ions' polarisation beyond it. The motion and its forces are only those within the cell. By the forces that set off that motion, the phonons' mean energy is 27 meV, and so the Huang–Rhys factor is 19. That makes the band 0.28 eV wide at half its height in the cold, and 0.40 eV at 300 K. The two states' parabolas cross 1.0 eV up, which is the classical barrier to capture without light. Any error in HSE06's gap passes into these energies. Stiff modes rule the phonons' mean energy, so the Huang–Rhys factor is a lower bound. This isn't the light of a transition within V's own d or f shells, which wasn't calculated. In our tests in GaN, this method's emission peaks were 0.15 to 0.9 eV too low.", "Where V has a partly filled d or f shell, its levels are less sure, since r²SCAN misplaces such a shell. That near the valence-band top, and at so high a charge, (+2/+1) may not lie in the gap at all, given the error of the correction for the cell's size.", "With the Fermi level at the valence-band top, the formation energy is 9.89 eV at a charge of −2 and 14.79 eV at −3. By these runs those charges are never stable, and in a larger cell the defect may not keep them.", "With the Fermi level less than 0.66 eV above the valence-band top its energy is below zero, so it would form until it had pushed the Fermi level back.", "At a charge of +3, where it isn't stable, the last carriers may be the band's own, which only so small a cell holds near the defect. The size correction reaches 2.2 eV, so the energy at a charge of +3 is less sure. The level (+2/+1) lies inside r²SCAN's own valence band, and would leave the gap if it moved with that edge to HSE06's. Only the nearest neighbours are listed, so longer bonds may be left out. HSE06 often makes so wide a gap too narrow, by a few tenths of an eV or, in the widest, by over 2 eV, so levels may lie further from one edge or both than is given, and one just inside the true gap may be missed. The edges' error also passes into the formation energies of charged states, and of those with a shallow or localised carrier.", "The remaining notes are on the crystal's structure and ground state.", "The crystal lies 19 meV per atom above another structure of this formula, a measured one (COD 9008673) in space group Fm-3m."]}, "run_times": {"this_property": ["Our DFT code, r²SCAN single point, 2 runs (4 atoms): 3 s (144 k-points) and 4 s (486 k-points) on 4 vCPUs (AMD EPYC).", "Our DFT code, r²SCAN single point with band energies, 3 runs (4 atoms): from 2 s (144 k-points, bands at 3 k-points) to 5 s (144 k-points, bands at 64 k-points) on 4 vCPUs (AMD EPYC), summing to 10 s.", "Our DFT code, HSE06 single point with band energies (4 atoms, 75 k-points, bands at 1 k-point): 11 s on 16 vCPUs (Intel Xeon).", "Our DFT code, r²SCAN DFPT Γ-point phonons, permittivity and Born charges with their ground state (4 atoms, 144 k-points, 144-point k-mesh for the field's response in a reduced basis): 48 s on 4 vCPUs (AMD EPYC).", "pydefect, finite-size charge corrections, 37 runs: 1 to 3 s each on 4 vCPUs, summing to 75 s.", "Its runs, timed or not, include those on the perfect crystal, and any on an element, but not those behind its hull of competing phases."]}}